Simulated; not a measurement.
{"reaction": "InCl2I → InCl2 + I", "what": "Loss of I from dichloroiodoindium as a radical, in the gas", "about": "Each species is calculated as one uncharged molecule in vacuum, in its lowest form found, whatever its form in a real solid, liquid or vapour. Molecules are chosen to fill series, and some have never been made.", "series": ["Loss of I from MCl2I as a radical, in the gas", "Loss of X from InCl2X as a radical, in the gas", "Loss of I from InIZ2 as a radical, in the gas"], "method": {"program": "The DFT code, in Gaussian basis sets, with all electrons and scalar relativity (X2C).", "structures": "Shapes, conformers and spins were searched with the learned potential OrbMol-v2. The lowest few of each spin were then relaxed in PBE0-D3(BJ), which also gave the harmonic vibrations. That used x2c-TZVPPall on C and H, and the energies' basis on other atoms.", "energies": "Single points on those structures, each with a search for lower electronic states, in x2c-TZVPPall (quadruple zeta from K on) with added diffuse functions, and with no counterpoise correction. Open shells are unrestricted, and so is a singlet where that lowers it. Each species has the spin that is lowest in ωB97M-V, which is the main method. ωB97M(2) is a double hybrid.", "CCSD(T)": "On restricted Hartree–Fock orbitals, in x2c-TZVPPall, plus MP2's change on going to x2c-QZVPPall with added diffuse functions. Hf to Hg instead have cc-pwCVTZ-PP and cc-pwCVQZ-PP, with core potentials. The valence is correlated, with any shells just under it, and the rest is frozen. It isn't extrapolated to a complete basis.", "thermal_terms": "An ideal gas at 1 bar, of rigid rotors with PBE0-D3(BJ)'s unscaled harmonic vibrations. The entropy of modes under about 100 cm⁻¹ is damped by Grimme's formula. Only one conformer counts, so entropies and free energies of floppy molecules are rough. All the methods share these terms, and the spin–orbit shift.", "charges_and_bond_orders": "Intrinsic charges and spin populations come from the DFT code's own form of intrinsic atomic orbitals, and bond orders are Wiberg–Mayer indices in similar orbitals.", "spin_orbit_coupling": "Its shift is that of self-consistent two-component PBE0, in a triple-zeta basis with spin–orbit core potentials on heavy atoms. A light degenerate radical has its first-order lowering instead, and a free F, Cl or Br atom has its hydride's shift plus that lowering (an atom's from the DFT code's built-in PBE atom)."}, "check_against_measurements": "This reaction counts as unchecked, as the check had too few cases like it. On 36 measured main-group bond enthalpies (nearly all to H, halogens or alkyls, and none of them to Ga or In), ωB97M-V is off by a mean of 10 kJ/mol (3.1%), and passes the marks that were set beforehand.", "check_of_the_search": "Of 139 random reactions that were searched again, with 2.5 times the effort and other random starts, 0 of 263 species and 2 of 32 saddles came out over 4 kJ/mol lower. The largest fall in a barrier was 41 kJ/mol (13%). The reaction enthalpies moved by a mean of 0.1 kJ/mol (0.04%). That leaves out 1 whose repeat hadn't ended.", "products_less_reactants": {"enthalpy_at_298_K_kJ_per_mol": {"ωB97M-V": 246.1, "PBE0-D3(BJ)": 250.3, "r²SCAN-D4": 246.1, "ωB97M(2)": 258.7, "CCSD(T)": 254.9}, "agreement": "The 5 values agree on its sign. They span 13 kJ/mol, or 5% of ωB97M-V's.", "its_parts_kJ_per_mol": {"ωB97M-V electronic energy": 278.2, "spin–orbit shift": -30.3, "PBE0-D3(BJ) zero-point energy": -2.7, "heating to 298 K": 0.9}, "PBE0-D3(BJ)_entropy_at_298_K_J_per_mol_K": 130, "ωB97M-V_Gibbs_energy_at_1_bar_kJ_per_mol": {"298 K": 207, "500 K": 180, "700 K": 152}, "D3(BJ)_dispersion's_part_of_PBE0's_value_kJ_per_mol": 6.3}, "the_broken_bond_in_PBE0-D3(BJ)": {"ligand": "I", "distances_Å": {"In–I": 2.619}, "bond_order": 1.09, "relaxed_force_constant_N_per_m": 167, "ligand's_intrinsic_charge_e": -0.14, "ligand's_Bader_charge_e": -0.35, "electronic_energy_to_part_the_unrelaxed_fragments_kJ_per_mol": 284, "their_relaxation_afterwards_kJ_per_mol": {"the rest": -3, "the ligand": 0}}, "ceilings_on_the_rate": {"method": "A rough ceiling, as no path was searched: the equilibrium constant, times the rate at which the two products would rejoin if every collision of hard spheres 5 Å across did so, and at most kT/h. A barrier to rejoining, a change of spin or the need to line up makes the real rate lower, perhaps by powers of ten. It's the forward rate alone, in the high-pressure limit, so a small molecule at a reactor's pressure can be far slower, and a surface far faster. The rates aren't checked against measurements, and an error of 10 kJ/mol changes one 8-fold at 300 °C. The methods share their entropies, whose error can be tenfold too, and isn't in the spread.", "200 °C": {"log10_of_the_rate_per_s": {"ωB97M-V": -10.6, "PBE0-D3(BJ)": -11.1, "r²SCAN-D4": -10.6, "ωB97M(2)": -12.0, "CCSD(T)": -11.6}, "spread_across_methods_in_powers_of_ten": 1.4, "in_ωB97M-V": {"set_by": "the products' parting", "ΔH_kJ_per_mol": 246, "log10_of_the_prefactor_of_exp(−ΔH/RT)_per_s": 16.5}}, "300 °C": {"log10_of_the_rate_per_s": {"ωB97M-V": -5.8, "PBE0-D3(BJ)": -6.2, "r²SCAN-D4": -5.8, "ωB97M(2)": -7.0, "CCSD(T)": -6.6}, "spread_across_methods_in_powers_of_ten": 1.2, "in_ωB97M-V": {"set_by": "the products' parting", "ΔH_kJ_per_mol": 245, "log10_of_the_prefactor_of_exp(−ΔH/RT)_per_s": 16.5}}, "400 °C": {"log10_of_the_rate_per_s": {"ωB97M-V": -2.5, "PBE0-D3(BJ)": -2.8, "r²SCAN-D4": -2.5, "ωB97M(2)": -3.5, "CCSD(T)": -3.2}, "spread_across_methods_in_powers_of_ten": 1.0, "in_ωB97M-V": {"set_by": "the products' parting", "ΔH_kJ_per_mol": 245, "log10_of_the_prefactor_of_exp(−ΔH/RT)_per_s": 16.5}}}, "species": [{"species": "InCl2I", "name": "dichloroiodoindium", "formula": "Cl2IIn", "spin": "singlet", "starts_relaxed": {"by the learned potential": 16, "by DFT, until clearly higher": 3}, "in_PBE0-D3(BJ)": {"bonds_to_the_centre": [{"ligand": "Cl", "count": 2, "distances_Å": {"In–Cl": 2.303}, "bond_order": 0.91, "relaxed_force_constant_N_per_m": 223, "ligand's_intrinsic_charge_e": -0.35}, {"ligand": "I", "count": 1, "distances_Å": {"In–I": 2.619}, "bond_order": 1.09, "relaxed_force_constant_N_per_m": 167, "ligand's_intrinsic_charge_e": -0.14}], "angles_degrees": {"Cl–In–Cl": [117], "Cl–In–I": [122]}, "centre's_charge_e": {"intrinsic": 0.85, "Bader": 1.46}, "dipole_moment_D": 1.28, "highest_filled_level_eV": -8.32, "orbital_gap_eV": 5.38, "zero_point_energy_kJ_per_mol": 7.2, "entropy_at_298_K_J_per_mol_K": 362, "strongest_harmonic_infrared_bands_[cm⁻¹,km/mol]": [[207, 13], [366, 49], [387, 68]], "atoms_Å": "In 0.000 0.000 0.000; Cl 2.259 0.205 0.401; Cl -1.103 1.880 -0.747; I -1.257 -2.267 0.372"}}, {"species": "InCl2", "name": "indium dichloride", "formula": "Cl2In", "spin": "doublet", "⟨S²⟩_in_ωB97M-V": 0.755, "starts_relaxed": {"by the learned potential": 8, "by DFT, until clearly higher": 3}, "in_PBE0-D3(BJ)": {"bonds_to_the_centre": [{"ligand": "Cl", "count": 2, "distances_Å": {"In–Cl": 2.352}, "bond_order": 0.95, "relaxed_force_constant_N_per_m": 178, "ligand's_intrinsic_charge_e": -0.36}], "angles_degrees": {"Cl–In–Cl": [119]}, "centre's_charge_e": {"intrinsic": 0.72, "Bader": 1.12}, "centre's_intrinsic_spin_population": 0.67, "dipole_moment_D": 2.57, "highest_filled_level_eV": -7.11, "orbital_gap_eV": 2.65, "zero_point_energy_kJ_per_mol": 4.5, "entropy_at_298_K_J_per_mol_K": 312, "strongest_harmonic_infrared_bands_[cm⁻¹,km/mol]": [[320, 19], [349, 82]], "atoms_Å": "In 0.000 0.000 0.000; Cl -2.211 -0.617 0.513; Cl 1.285 -1.389 -1.397"}}, {"species": "I", "name": "iodine atom", "formula": "I", "smiles": "[I]", "spin": "doublet", "⟨S²⟩_in_ωB97M-V": 0.753}], "run_times": ["search over shapes, conformers and spins, with the learned potential OrbMol-v2, 2 runs (3 to 4 atoms): 12 to 13 s each on 4 vCPUs (AMD EPYC).", "PBE0-D3(BJ) relaxations and vibrations, in the DFT code, 3 runs (1 to 4 atoms): 6 to 253 s each on 4 vCPUs (AMD EPYC).", "single points in four functionals, with PBE0's charges and bond orders, in the DFT code, 3 runs (1 to 4 atoms): 7 to 82 s each on 4 vCPUs (AMD EPYC).", "PBE0 single points without and with spin–orbit coupling, in the DFT code, 3 runs (1 to 4 atoms): 4 to 23 s each on 4 vCPUs (AMD EPYC).", "CCSD(T) in a triple-zeta basis, and MP2 in a quadruple-zeta one, in the DFT code, 2 runs (3 to 4 atoms): 14 to 25 s each on 8 vCPUs (AMD EPYC).", "CCSD(T) in a triple-zeta basis, and MP2 in a quadruple-zeta one, in the DFT code (1 atoms): 5 s on 4 vCPUs (AMD EPYC).", "PBE0-D3(BJ) single points of the two unrelaxed fragments, in the DFT code (3 atoms): 8 s on 4 vCPUs (AMD EPYC)."]}